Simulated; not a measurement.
{"formula": "Sc2CoGa2", "space_group": "C2/m", "property": "magnetic ground state among collinear orders", "method": {"name": "r²SCAN", "program": "dft", "known_error": "On metals of V to Ni other than oxides and halides in our tests, it told rightly whether a magnet has a net moment or is an antiferromagnet in 82 of 96, made strong magnets' net moments 14% too large on average, and gave moments to 13 of 22 that have no magnetic order. Its competing phases and elements may have used any of our builds. Put on one zero, their energies agreed within 0.13 meV per atom in nine of ten, but about one magnetic run in fifty ended in another state."}, "notes": ["The moments are spins alone, and a site's is that within a sphere whose radius is about 0.4 of its atom's shortest bond.", "r²SCAN puts the magnetic metals Cr, Fe and Co too low in energy beside many of their compounds, so one that has been made can seem unstable, most of all where that element is among its competing phases.", "Plain r²SCAN's moments in the antiferromagnetic metals that we tested were about right where the measured ones are large, but 1 to 2 μB too high where those are about 2 μB or less. Plain r²SCAN also gives moments, small or large, to many metals that have no magnetic order."], "caution": "Some of these results are doubtful; see the notes after them.", "values": {"magnetic_order": "antiferromagnetic", "kind_of_order_is_decided_in_this_method": true, "net_moment_μB_per_formula_unit": 0.0, "site_moments_μB": {"Co": [0.83, -0.83]}, "list_of_orders": [{"order": "the ground state's order (spins opposed in all of the Co–Co pairs at 3.68 Å, half at 3.70 Å, none at 5.55 Å and all at 6.19 Å)", "energy_meV_per_magnetic_atom": -9.2}, {"order": "spins opposed in none of the Co–Co pairs at 3.68 Å, all at 3.70 Å, all at 5.55 Å and all at 6.19 Å (0.6 μB on Co)", "energy_meV_per_magnetic_atom": -3.3}, {"order": "spins opposed in all of the Co–Co pairs at 3.68 Å, half at 3.70 Å, none at 5.55 Å and none at 6.19 Å (0.6 μB on Co)", "energy_meV_per_magnetic_atom": -2.5}, {"order": "spins opposed in all of the Co–Co pairs at 3.68 Å, half at 3.70 Å, all at 5.55 Å and all at 6.19 Å (0.5 μB on Co)", "energy_meV_per_magnetic_atom": -1.4}, {"order": "no moments", "energy_meV_per_magnetic_atom": 0}]}, "structure": {"cell": {"a": 10.191, "b": 3.717, "c": 10.134, "beta": 115.07}, "sites": [["Sc", "4i", 0.0063, 0, 0.3303], ["Sc", "4i", 0.193, 0, 0.1259], ["Co", "4i", 0.2933, 0, 0.6714], ["Ga", "4i", 0.3478, 0, 0.4453], ["Ga", "4i", 0.4701, 0, 0.1105]], "relaxed_in": "r²SCAN", "starting_structure": "a calculated one from the Alexandria database"}, "ground_state": {"method": "r²SCAN", "program": "dft", "energy_above_hull_meV_per_atom": 56}, "notes_on_the_results": {"notes": ["By their coarse meshes of k-points, the list's energies can be several meV off.", "Spins are opposed in half of the Co–Co pairs at 3.70 Å and in all at 3.72 Å. The spins form (110) layers 1.4 to 2.0 Å apart, two up and two down. DFT often gives a metal weak moments that the real one lacks, so this one's may not be real.", "This is the lowest state found from 14 collinear starts. The list's distances and energies, per Co, are from rougher runs with fewer k-points, on the structure relaxed from parallel spins. With the two compared states relaxed and with the full k-points, this state lies 11.6 meV per Co below the state without moments. The list leaves out further states, from −1.0 up."]}}